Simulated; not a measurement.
{"formula": "K3ReH6", "space_group": "Fm-3m", "property": "band gap", "method": {"name": "HSE06, without phonons or spin–orbit coupling", "program": "dft", "known_error": "In our one test on a magnet of a 4d or 5d metal HSE06's gap was about 2 eV wider than the measured one, and in 44 magnetic insulators of 3d metals it missed by 0.7 eV on average."}, "notes": ["Whether the gap is direct is judged in the zone of the magnetic cell, which is twice as large as the crystal's primitive cell and folds its bands.", "HSE06 with spin–orbit coupling isn't set up here for magnets.", "Spin–orbit coupling, which is left out, may change this gap.", "An atomic sphere holds only a third to three quarters of a 4d or 5d ion's spin.", "The remaining notes are on the crystal's structure and ground state.", "The magnetic orders were compared without spin–orbit coupling, which is strong on Re, and can change which is lowest.", "r²SCAN can choose the wrong magnetic order, or give one to a crystal that really has none."], "caution": "Some of these results are doubtful; see the notes after them.", "structure": {"cell": {"a": 8.545}, "sites": [["K", "4a", 0, 0, 0], ["K", "8c", 0.25, 0.25, 0.25], ["Re", "4b", 0.5, 0.5, 0.5], ["H", "24e", 0.2926, 0, 0]], "relaxed_in": "r²SCAN", "starting_structure": "a calculated one from the Materials Project"}, "values": {"band_gap_eV": 1.52, "gap_type": "direct", "least_direct_gap_eV": 1.52, "band_gap_with_spin_orbit_eV": null, "sizes_of_the_largest_moments_within_atomic_spheres_μB": {"Re": 0.69}}, "ground_state": {"method": "r²SCAN", "program": "dft", "energy_above_hull_meV_per_atom": 160, "band_gap_eV": 0.52, "band_gap_with_spin_orbit_eV": 0.1, "magnetic_order": "antiferromagnetic"}, "notes_on_the_results": {"notes": ["HSE06 can hold up moments and open a false gap in a compound of a 4d or 5d metal that is really a metal, as many ruthenates and molybdates are.", "The remaining notes are on the crystal's structure and ground state.", "In its magnetic order, a distortion strains the crystal by up to 0.5% and shifts atoms by up to 0.02 Å, which is averaged out in the structure that is given."]}, "run_times": {"this_property": ["HSE06 single point (20 atoms, 32 k-points, spin-polarised): 19 s on 16 vCPUs (AMD EPYC)."]}}